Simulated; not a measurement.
{"formula": "Sn0.889Hf0.111Se2", "space_group": "P-3m1", "property": "random alloy", "of": {"alloy": "Sn1-xHfxSe2", "x": 0.111}, "method": {"name": "r²SCAN+rVV10 on a special quasirandom cell of 81 atoms, at 0 K and without the entropy of mixing; the gap is HSE06's without spin–orbit coupling, self-consistent on one k-point, plus what a dense mesh adds in the end members, and with degenerate band edges averaged", "program": "The DFT code, and icet 4.0 for the arrangement", "known_error": "In our tests on 150 semiconductors to which it gave 1 to 4 eV, HSE06 missed the measured gap by 0.3 eV on average, and was up to about 1 eV too narrow in ionic ones."}, "notes": ["The gap with spin–orbit coupling is HSE06's, less the 0.02 eV that the coupling takes from the end members' gaps in r²SCAN+rVV10, in proportion.", "In our tests two codes' mixing energies differed by up to 1.3 meV per atom, which here would be 0.04 eV in the interaction parameter.", "The cell holds only 3 Hf atoms, so it is a rough stand-in for a random alloy, above all for the bowing.", "The distances are means over each shared site's 6 nearest atoms.", "Our list of phases has no other structure of this formula, so none was compared.", "Coordinates of k are in the reciprocal axes of the conventional cell."], "values": {"band_gap_eV": 1.14, "band_gap_with_spin_orbit_eV": 1.12, "gap_type": "indirect", "valence_top_at": "near k = (0.08, 0.08, 0)", "conduction_bottom_at": "near k = (0, 0.47, 0.35)", "least_direct_gap_eV": 1.67, "bowing_at_this_x_eV": 1.72, "end_members_gaps_in_this_structure_eV": {"SnSe2": 1.3, "HfSe2": 1.16}, "mixing_energy_meV_per_atom": 17.8, "interaction_parameter_eV_per_shared_site": 0.54, "formation_energy_eV_per_atom": -0.548, "density_g_per_cm3": 5.97, "volume_Å3_per_atom": 26.28, "volume_above_vegards_law_percent": 0.3, "mean_nearest_neighbour_distances_Å": {"Sn–Se": 2.71, "Hf–Se": 2.69}}, "structure": {"cell": {"a": 3.82, "c": 6.239}, "sites": [[{"Sn": 0.889, "Hf": 0.111}, "1a", 0, 0, 0], ["Se", "2d", "1/3", "2/3", 0.2525]], "relaxed_in": "r²SCAN+rVV10", "starting_structure": "one between the relaxed SnSe2 and HfSe2, both begun in the structure of SnSe2, which is a measured one from the Crystallography Open Database"}, "ground_state": {"method": "r²SCAN+rVV10", "program": "dft", "energy_above_hull_meV_per_atom": 18}, "notes_on_the_results": {"notes": ["The bowing is of the gap from near k = (0.08, 0.08, 0) to near k = (0, 0.47, 0.35), which is 1.30 eV in SnSe2 and 1.33 in HfSe2.", "The structure is the supercell's average, in SnSe2's symmetry, and the atoms lie up to 0.09 Å from its sites. A learned potential took the relaxation's first steps, and DFT finished it.", "The formation energy is relative to grey Sn, hcp Hf and trigonal Se."]}, "run_times": {"this_property": ["r²SCAN+rVV10 single point, 8 runs (3 atoms): from 3 s (196 k-points) to 8 s (216 k-points) on 4 vCPUs, summing to 47 s.", "r²SCAN+rVV10 relaxation, 6 runs (3 atoms): from 6 s (144 k-points, 6 steps) to 11 s (288 k-points, 7 steps) on 4 vCPUs, summing to 47 s.", "r²SCAN+rVV10 relaxation (81 atoms, 2×2×2 k-mesh, 6 steps): 2.9 min on 16 vCPUs (AMD EPYC).", "r²SCAN+rVV10 single point with band energies, 8 runs (3 atoms): from 4 s (320 k-points, bands at 36 k-points) to 10 s (320 k-points, bands at 207 k-points) on 4 vCPUs, summing to 46 s.", "r²SCAN+rVV10 single point with band energies (81 atoms, 1 k-point, bands at 14 k-points): 2.3 min on 16 vCPUs (AMD EPYC).", "r²SCAN+rVV10+SOC single point with band energies, 3 runs (3 atoms): from 6 s (196 k-points, bands at 13 k-points) to 9 s (27 k-points, bands at 6 k-points) on 4 vCPUs, summing to 23 s.", "The learned potential PET-MAD, first guess at the structure, which DFT may not use (3 atoms): 12 s on 4 vCPUs (AMD EPYC).", "The learned potential PET-MAD, relaxations of the shaken end members, with the choice of their supercell (81 atoms): 80 s on 4 vCPUs (AMD EPYC).", "HSE06 single point with band energies, 4 runs (3 atoms, bands at 6 k-points): from 11 s (27 k-points) to 14 s (240 k-points) on 16 vCPUs (AMD EPYC), summing to 49 s.", "icet and the learned potential PET-MAD, search for a special quasirandom structure, and its relaxation to start DFT from (81 atoms): 1.8 min on 4 vCPUs (AMD EPYC).", "HSE06 single point with unfolded bands (81 atoms, 1 k-point, bands at 6 k-points): 45 min on 32 vCPUs (AMD EPYC).", "Together these used 26 vCPU-hours.", "Of these, the runs added for a random alloy's supercell (methods run: r²SCAN+rVV10, a learned potential, HSE06, r²SCAN+rVV10+SOC) used 26 vCPU-hours.", "A calculation may also rest on runs that weren't added for it.", "Its runs, timed or not, include those on its pure end members."]}}